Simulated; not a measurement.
{"formula": "W2PdPt3", "space_group": "Pmm2", "property": "orbital make-up of the electronic states", "method": {"name": "r²SCAN, with Löwdin's projections of the states", "program": "our DFT code", "known_error": "In our tests on 61 crystals, our DFT code and VASP agreed within 0.05 eV on a centre and 1 point on a share nine times in ten, but another choice of orbitals often changes a share by 10 to 60% of itself, and typically moves a centre by 0.1 eV, or by 0.3 for an early metal's d and 0.7 for a metal's p."}, "notes": ["Our DFT code projects the states on free atoms' orbitals, made orthogonal by Löwdin's method, and our own script averages over energy, so counts and shares are approximate.", "A shell's centre is the mean energy of the middle 80% of its filled states, over all its element's atoms, and its marks are the means around their 10% and 90% points. Its count includes its share of the bonds, so a formally empty shell has one too.", "Energies are from the Fermi level, and states are counted down to −12 eV, or −17 for W 5d. A shell may have gaps between its marks, so its centre is a mean and needn't be a level. Weight in a distant band can pull a mark far out, and the centre too.", "Densities of states are of both spins, and are converged to about 5%, except beside narrow peaks and in dips. Those at the Fermi level are averaged over about 0.1 eV, so beside a steep edge they take in its tail.", "The rest of the states lies in shells that aren't named, such as most elements' outer s, or in no orbital, as between the atoms. Most metals' empty p shells aren't projected on, so their neighbours' counts and shares take in part of that weight.", "These states are calculated without spin–orbit coupling, which would split Pt 5d and W 5d."], "structure": {"cell": {"a": 2.769, "b": 3.952, "c": 8.269}, "sites": [["W", "1a", 0, 0, 0], ["W", "1d", 0.5, 0.5, 0.4995], ["Pd", "1a", 0, 0, 0.6657], ["Pt", "1a", 0, 0, 0.3402], ["Pt", "1d", 0.5, 0.5, 0.1627], ["Pt", "1d", 0.5, 0.5, 0.8335]], "relaxed_in": "r²SCAN", "starting_structure": "a calculated one from the Open Quantum Materials Database"}, "values": {"filled_shells": {"W 5d": {"electrons_per_atom": 4.9, "centre_eV": -3.35, "lower_mark_eV": -6.6, "upper_mark_eV": -0.7}, "Pd 4d": {"electrons_per_atom": 9.2, "centre_eV": -3.83, "lower_mark_eV": -6.2, "upper_mark_eV": -1.7}, "Pt 5d": {"electrons_per_atom": 8.8, "centre_eV": -4.28, "lower_mark_eV": -6.7, "upper_mark_eV": -1.7}}, "states_at_the_fermi_level_per_eV_per_atom": 0.54, "mean_states_per_eV_per_atom_in_ranges_from_the_fermi_level": {"−1.5 to 0 eV": 0.61, "−0.3 to 0 eV": 0.51, "0 to 0.3 eV": 0.52, "0 to 1.5 eV": 0.68}, "shares_at_the_fermi_level_percent": {"W 5d": 52, "Pt 5d": 28, "Pd 4d": 8, "the rest": 11}, "states_at_the_fermi_level_per_eV_per_atom_of_its_element": {"W 5d": 0.85, "Pd 4d": 0.27, "Pt 5d": 0.31}}, "ground_state": {"method": "r²SCAN", "program": "our DFT code", "energy_above_hull_meV_per_atom": 0, "magnetic_order": "none"}, "notes_on_the_results": {"notes": ["Within 1.5 eV of the Fermi level the density of states, per eV and atom and averaged over about 0.1 eV, is highest (1.12) at the upper end of that range. Within 1.5 eV of the Fermi level it is lowest (0.40) at +0.55 eV."]}, "run_times": {"this_property": ["Our DFT code, r²SCAN single point with density of states (6 atoms, 585 k-points, 3,264-point k-mesh for the density of states): 26 s on 16 vCPUs (AMD EPYC)."]}}